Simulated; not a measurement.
{"formula": "Li2HfBr6", "space_group": "P-31c", "property": "refractive index and optical absorption", "method": {"name": "r²SCAN+rVV10 by independent particles, moved to HSE06's gap, without excitons, local fields, phonons or spin–orbit coupling", "program": "dft", "known_error": "In our tests on 54 crystals with direct gaps over 1.2 eV, it missed the refractive index measured below the gap by 3% on average, while Abbe numbers were about a quarter too high, and absorption near the edge was often only half the measured."}, "notes": ["Local fields would lower the index and the absorption most for light polarised perpendicular to its layers. In our tests on four layered semiconductors, that index less the one within the layers was 0.2 to 0.6 too high, so a large birefringence may be half the real one, and a small one many times too small or of the wrong sign.", "The onsets rest on HSE06's gap, which is too narrow in such halides, and leave out excitons, which lower a real edge and so take back part of that error. In our tests on five, that gap lay from 1.5 eV under the measured edge of absorption to 0.3 above it.", "The remaining notes are on the crystal's structure and ground state.", "The gap of a halide in r²SCAN+rVV10 is typically 25 to 35% too narrow, by our tests.", "With spin–orbit coupling a gap in r²SCAN+rVV10 is usually too narrow, so it needn't be nearer the real one than the gap without."], "caution": "Some of these results are doubtful; see the notes after them.", "values": {"refractive_index_at_long_wavelengths": 1.96, "electronic_permittivity": 3.83, "refractive_index_at_589_nm": 2.02, "refractive_index_at_589_nm_by_polarisation": {"across c": 2.02, "along c": 2.01}, "birefringence_at_long_wavelengths": 0.017, "birefringence_at_589_nm": 0.017, "abbe_number": 22, "onset_of_direct_absorption_at_1_per_μm_eV": 4.47, "onset_above_band_gap_eV": 0.15, "onset_of_direct_absorption_at_10_per_μm_eV": 4.61, "direct_absorption_at_589_nm_per_μm": 0, "efficiency_of_an_ideal_solar_cell_0.5_μm_thick_by_direct_absorption_percent": 0.0}, "structure": {"cell": {"a": 6.638, "c": 12.445}, "sites": [["Li", "2a", 0, 0, 0.25], ["Li", "2c", "1/3", "2/3", 0.25], ["Hf", "2d", "2/3", "1/3", 0.25], ["Br", "12i", 0.012, 0.3448, 0.6288]], "relaxed_in": "r²SCAN+rVV10", "starting_structure": "a guess, made by putting other elements into another crystal's structure, and relaxing or resizing it with learned potentials"}, "ground_state": {"method": "r²SCAN+rVV10", "program": "dft", "energy_above_hull_meV_per_atom": 0, "magnetic_order": "none"}, "notes_on_the_results": {"notes": ["Every transition is moved up by 0.77 eV, which makes the least direct gap 4.45 eV, as in HSE06. The band gap in HSE06 is 4.32 eV, and without phonons nothing is absorbed between the two.", "The transition across r²SCAN+rVV10's least direct gap, at Γ, is weak: its Kane energy 2|p|²/m is 0.79 eV, as a mean over polarisations (0.00 across c and 2.4 along c). The first transition at that point whose mean Kane energy is 1 eV or more lies 0.32 eV higher.", "Some polarisation reaches 1 per μm at 4.45 eV, and at 4.54 eV all of them do, a spread of 0.09 eV. By axis, it is first reached at 4.54 eV across c and 4.45 eV along c.", "Up to 11 eV, the mean ε₂, smoothed by 0.1 eV, has peaks of 4.8 at 4.9 eV, 4.7 at 5.3 eV, 4.0 at 7.4 eV and 5.4 at 9.0 eV.", "Spin–orbit coupling, which is left out, narrows the least direct gap by 0.21 eV, and may move the onsets by as much."]}, "run_times": {"this_property": ["HSE06 single point with band energies (18 atoms, 12 k-points, bands at 4 k-points): 29 s on 16 vCPUs (Intel Xeon).", "r²SCAN+rVV10 single point with independent-particle optics (18 atoms, 48 k-points, 170 bands, k·p interpolation between the k-points): 65 s on 4 vCPUs (Intel Xeon).", "r²SCAN+rVV10 single point with independent-particle optics (18 atoms, 48 k-points, 1 k-point for the optics, 53 empty bands): 55 s on 4 vCPUs (Intel Xeon).", "Together these used 16 vCPU-minutes."]}}